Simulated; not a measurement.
{"formula": "Na5CoO2Te", "space_group": "P4/mmm", "property": "magnetic ordering temperature, exchange couplings and magnons", "method": {"name": "r²SCAN fit to collinear orders' energies, with a classical Monte Carlo", "program": "The DFT code and UppASD 6.0.2", "known_error": "On insulators in our tests, it came within a quarter of the measured ordering temperature for 8 of 17, and was mostly too high."}, "notes": ["The couplings are from the energies of collinear orders, with the relaxed crystal held. 12 runs were made, in cells of up to 36 atoms. The k-meshes have 18 to 45 points.", "The magnons are from linear spin-wave theory without anisotropy.", "The Curie–Weiss temperature is much rougher than an ordering temperature, and can have the wrong sign where couplings compete.", "A coupling's neighbours are the number of such pairs that an atom of its first site has, on average.", "With the same couplings, quantum spins S would have mean-field and Curie–Weiss temperatures (S + 1)/S times as large as these classical ones.", "The values leave out spin–orbit coupling.", "The remaining notes are on the crystal's structure and ground state.", "r²SCAN can choose the wrong magnetic order, or give one to a crystal that really has none."], "caution": "Some of these results are doubtful; see the notes after them.", "structure": {"cell": {"a": 4.746, "c": 8.155}, "sites": [["Na", "1a", 0, 0, 0], ["Na", "4i", 0, 0.5, 0.2663], ["Co", "1b", 0, 0, 0.5], ["O", "2g", 0, 0, 0.2871], ["Te", "1c", 0.5, 0.5, 0]], "relaxed_in": "r²SCAN", "starting_structure": "a calculated one from the Alexandria database"}, "values": {"neel_temperature_K": 14, "mean_field_temperature_K": 27, "curie_weiss_temperature_K": -34, "model_keeps_the_order": true, "magnon_bandwidth_meV": 7.0, "fastest_magnon_speed_km_per_s": 3.5, "slowest_magnon_speed_km_per_s": 1.1, "mean_spins_with_what_they_induce_μB": {"Co": 2.0}, "chief_couplings": [{"pair": "Co–Co", "distance_Å": 4.75, "neighbours": 4, "spins": "opposed", "J_meV": -1.96}, {"pair": "Co–Co", "distance_Å": 6.71, "neighbours": 4, "spins": "parallel", "J_meV": -0.24}, {"pair": "Co–Co", "distance_Å": 8.16, "neighbours": 2, "spins": "opposed", "J_meV": -0.05}]}, "ground_state": {"method": "r²SCAN", "program": "dft", "energy_above_hull_meV_per_atom": 0, "magnetic_order": "antiferromagnetic"}, "notes_on_the_results": {"notes": ["They are fitted to E = −Σ J e·e over pairs of unit vectors, so a positive J favours parallel spins. There are 3 couplings, out to 8.2 Å, which take in those of longer bonds. The fit misses the energies by 0.04 meV per spin, where those energies span 8.0 meV per spin.", "All of one atom's couplings add up to: Co +7.00 meV. In such a sum each counts as positive where it favours this order. In the model, parallel spins lie 7.9 meV per spin above this order, with the structure held.", "In the model this order is stable against every small turn, so no spiral, canting or other order lies lower.", "In one direction its order has next to no stiffness, since its layers or chains are hardly coupled or since couplings cancel, and a lone layer or chain of such spins never quite orders. So the Monte Carlo's figure is only an estimate: the temperature at which the order spreads across the finite sample that was simulated, or across one of its layers. Whether and where the real crystal orders would depend on its anisotropy and on quantum fluctuations, which are left out.", "The remaining notes are on the crystal's structure and ground state.", "Without a U, the gap in r²SCAN of a compound with moments on an open d shell can be several times too narrow."]}, "run_times": {"this_property": ["r²SCAN single point, 10 runs (18 atoms, spin-polarised): from 14 s (36 k-points) to 37 s (45 k-points) on 4 vCPUs (Intel Xeon), summing to 4.2 min.", "r²SCAN single point, 2 runs (36 atoms, 18 k-points, spin-polarised): 10 to 17 s each on 16 vCPUs (Intel Xeon).", "UppASD, classical Heisenberg Monte Carlo temperature scan with the model's ground state and spin waves (2 spins and 10 couplings per cell, supercells of some thousands of spins): 17 s on 16 vCPUs (Intel Xeon).", "Together these used 28 vCPU-minutes."]}}